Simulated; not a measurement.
{"formula": "Cs6AuCl5", "space_group": "C2/m", "property": "band gap", "method": {"name": "HSE06, without phonons or spin–orbit coupling, but for the values that name the coupling", "program": "dft"}, "notes": ["HSE06's band edges were sought on its k-mesh, at points where the ground state's bands lie at or near their edges, and where its own levels pointed to a narrower gap. So a place that symmetry doesn't fix is usually taken from those bands, and is only rough.", "The change that spin–orbit coupling makes to the gap is from HSE06 made self-consistent with it.", "Coordinates of k are in the reciprocal axes of the conventional cell."], "structure": {"cell": {"a": 8.523, "b": 14.762, "c": 8.52, "beta": 109.49}, "sites": [["Cs", "4i", 0.2559, 0, 0.7472], ["Cs", "8j", 0.2453, 0.33, 0.7464], ["Au", "2a", 0, 0, 0], ["Cl", "2d", 0, 0.5, 0.5], ["Cl", "4g", 0, 0.3327, 0], ["Cl", "4h", 0, 0.1643, 0.5]], "relaxed_in": "r²SCAN+rVV10", "starting_structure": "a calculated one from the Alexandria database"}, "values": {"band_gap_eV": 4.45, "gap_type": "indirect, but nearly direct", "valence_top_at": "near k = (0.38, 1, −0.17)", "conduction_bottom_at": "zone-boundary point k = (0, 0, 0.5)", "least_direct_gap_eV": 4.46, "least_direct_gap_at": "zone-boundary point k = (0, 0, 0.5)", "band_gap_with_spin_orbit_eV": 4.36, "least_direct_gap_with_spin_orbit_eV": 4.37}, "ground_state": {"method": "r²SCAN+rVV10", "program": "dft", "energy_above_hull_meV_per_atom": 53, "band_gap_eV": 4.11, "band_gap_with_spin_orbit_eV": 3.99, "magnetic_order": "none"}, "notes_on_the_results": {"on_the_method": {"known_error": "In our tests on ten ionic halides to which it gave 4 to 6 eV, HSE06 was 1.1 to 2.6 eV narrower than the measured band gap."}}, "run_times": {"this_property": ["HSE06 single point with band energies, 2 runs (12 atoms): 6 s (8 k-points, bands at 1 k-point) and 38 s (18 k-points, bands at 9 k-points) on 16 vCPUs.", "HSE06+SOC single point with band energies (12 atoms, 8 k-points, bands at 1 k-point): 69 s on 16 vCPUs (Intel Xeon).", "Together these used 30 vCPU-minutes."]}}